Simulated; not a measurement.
{"formula": "Zr5CuSn3", "space_group": "P6_3/mcm", "property": "surface energy and work function", "of": {"face": "(1 0 -1 1)", "termination": "half a plane of Zr2Cu, with Sn at 0.59 Å, Zr at 0.73 Å, ZrSn at 1.12 Å, Zr at 1.50 Å, Sn at 1.64 Å, Zr2Cu at 2.27 Å and Sn at 2.90 Å beneath it as cut"}, "method": {"name": "r²SCAN on a slab", "program": "dft", "known_error": "In our r²SCAN tests, work functions were 0.2 eV too low on average and up to 0.7 (37 faces of 16 crystals), and five elements' mean surface energies within 21% of measurement; compounds' are untested."}, "notes": ["The surface stress is rough: in our test on one face of a metal, it went from 0.8 to 1.9 N/m with the mesh and the thickness.", "The cut leaves half of one plane on each side, and a face that ends in a whole plane can have very different values.", "The cut breaks 19.4 Zr–Sn (2.95 to 3.13 Å), 17.0 Zr–Zr (2.93 to 3.71 Å), 6.1 Zr–Cu (2.70 Å), 3.6 Sn–Sn (3.53 Å) and 1.2 Cu–Cu (2.93 Å) bonds per nm², for the two new faces together.", "The slab is bare and stoichiometric. A learned potential (PET-OMat) chose its cut and starting positions, from which r²SCAN relaxed it. A reconstruction may have been missed, and no other thickness was tried.", "The values leave out spin–orbit coupling."], "caution": "Some of these results are doubtful; see the notes after them.", "values": {"surface_energy_J_per_m2": 1.72, "work_function_eV": 3.74, "tensile_surface_stress_averaged_over_directions_N_per_m": 3.0, "outer_atoms_move_out_from_slab_middle_A": {"Zr": -0.38, "Cu": 0.01}}, "structure": {"cell": {"a": 8.651, "c": 5.869}, "sites": [["Zr", "4d", "1/3", "2/3", 0], ["Zr", "6g", 0.2616, 0, 0.25], ["Cu", "2b", 0, 0, 0], ["Sn", "6g", 0.6136, 0, 0.25]], "relaxed_in": "r²SCAN", "starting_structure": "a calculated one from the Materials Project", "slab": {"atoms": 108, "thickness_A": 13.9, "surface_cell": {"a": 10.45, "b": 16.09, "gamma": 78.2}}}, "ground_state": {"method": "r²SCAN", "program": "dft", "energy_above_hull_meV_per_atom": 0, "magnetic_order": "none"}, "notes_on_the_results": {"notes": ["Relaxing moves Cu atoms by up to 1.2 Å, so the values are of a face that has rearranged, and may no longer end as it was cut.", "Another cut of this face, which the learned potential puts about as low or lower, wasn't calculated to the end or failed a check."]}, "run_times": {"this_property": ["The learned potential PET-OMat, first guess at the structure, which DFT may not use (18 atoms): 10 s on 4 vCPUs (Intel Xeon).", "The learned potential PET-OMat, screening and relaxations of candidate slabs, 3 runs (at most 112 atoms): from 58 s (1 face) to 4.6 min (11 faces) on 16 vCPUs, summing to 7.4 min.", "r²SCAN relaxation in a fixed cell (36 atoms, 35 k-points, cell with vacuum, 6 steps): 2.9 min on 4 vCPUs (Intel Xeon 6975P-C).", "r²SCAN relaxation in a fixed cell, 5 runs (cell with vacuum): from 51 s (36 atoms, 25 k-points, 6 steps) to 9.3 min (108 atoms, 12 k-points, 8 steps) on 16 vCPUs (Intel Xeon), summing to 27 min.", "r²SCAN single point, 8 runs: from 16 s (18 atoms, 588 k-points) to 6.8 min (108 atoms, 24 k-points, cell with vacuum) on 16 vCPUs, summing to 20 min.", "r²SCAN single point (18 atoms, 630 k-points): 2.9 min on 4 vCPUs (Intel Xeon Platinum 8488C).", "r²SCAN single point (36 atoms, 336 k-points): 6 s on one H100 GPU.", "Together these used 15 vCPU-hours and 6 s of an H100.", "These runs were for 6 cuts of its faces together."]}}